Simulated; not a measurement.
{"formula": "Rb3AgS2", "space_group": "R-3c", "property": "spin–orbit splittings at the band edges", "method": {"name": "r²SCAN with spin–orbit coupling", "program": "dft", "known_error": "In our tests on 11 semiconductors with no atom heavier than tellurium, r²SCAN's split-off energies were typically 5% under the measured ones (in Carrier and Wei, arXiv:cond-mat/0403409), while its gaps are usually too narrow, and its spin splittings have had only one test against measurement (Sakano et al., arXiv:1205.3005)."}, "notes": ["The bands, and so the gap, were made self-consistent with spin–orbit coupling, with no atom moved.", "The crystal has an inversion, which with time reversal keeps every level twofold, so no band's spins are split.", "The remaining notes are on the crystal's structure and ground state.", "r²SCAN+rVV10 puts Cu's and Ag's filled d levels too high, so such a compound's gap is typically 0.6 to 1.1 eV too narrow, and can close."], "values": {"r²SCAN_gap_without_the_coupling_eV": 2.59, "r²SCAN_gap_with_the_coupling_eV": 2.56, "valence_top_at": "Γ", "conduction_bottom_at": "Γ", "valence_spin_splitting_meV": 0, "valence_spin_splitting_coefficient_α_eV_Å": 0, "conduction_spin_splitting_meV": 0, "conduction_spin_splitting_coefficient_α_eV_Å": 0}, "structure": {"cell": {"a": 8.912, "c": 18.302}, "sites": [["Rb", "18e", 0.2776, 0, 0.25], ["Ag", "6b", 0, 0, 0], ["S", "12c", 0, 0, 0.1277]], "relaxed_in": "r²SCAN+rVV10", "starting_structure": "a guess, made by putting other elements into another crystal's structure, and relaxing or resizing it with learned potentials"}, "ground_state": {"method": "r²SCAN+rVV10", "program": "dft", "energy_above_hull_meV_per_atom": 0, "magnetic_order": "none"}, "notes_on_the_results": {"notes": ["Without the coupling, neither edge is a threefold level that lies clear of the other bands, so no split-off energy is given."]}, "run_times": {"this_property": ["r²SCAN single point, 2 runs (12 atoms): 7 s (3×3×3 k-mesh) and 15 s (98 k-points) on 4 vCPUs (AMD EPYC).", "r²SCAN single point with band energies, 2 runs (12 atoms, 3×3×3 k-mesh): 7 s (bands at 3 k-points) and 16 s (bands at 42 k-points) on 4 vCPUs (AMD EPYC).", "r²SCAN+SOC single point with band energies (12 atoms, 3×3×3 k-mesh, with a search for the band edges over many further k-points): 7 s on 16 vCPUs (AMD EPYC).", "Together these used 4.9 vCPU-minutes."]}}